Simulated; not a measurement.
{"formula": "BaCu2F8", "space_group": "I-4", "property": "band gap under pressure", "method": {"name": "r²SCAN, from cells of slightly less and more volume with the shape and atoms relaxed, at 0 K", "program": "dft", "known_error": "In our tests of r²SCAN on nine mostly stiff crystals without moments, the gap's dE/d ln V was on average 1.0 eV from the measured one and its dE/dP 7 meV per GPa, though a soft crystal's error per GPa can be many times that."}, "notes": ["The remaining notes are on the crystal's structure and ground state.", "In our tests on oxides and fluorides of Cu or Ag that is beyond divalent, the gap in r²SCAN was typically 45 to 65% narrower than HSE06's, which may itself be too wide."], "caution": "Some of these results are doubtful; see the notes after them.", "structure": {"cell": {"a": 9.422, "c": 7.139}, "sites": [["Ba", "2a", 0, 0, 0], ["Ba", "2c", 0, 0.5, 0.25], ["Cu", "8g", 0.1611, 0.2127, 0.6198], ["F", "8g", 0.0139, 0.8211, 0.689], ["F", "8g", 0.0497, 0.7904, 0.2799], ["F", "8g", 0.1199, 0.6154, 0.9611], ["F", "8g", 0.1632, 0.2608, 0.0441]], "relaxed_in": "r²SCAN", "starting_structure": "a guess, made by putting other elements into another crystal's structure, and relaxing or resizing it with learned potentials"}, "values": {"gap_slope_with_pressure_meV_per_GPa": -16.5, "gap_slope_with_log_volume_eV": 0.47, "least_direct_gap_slope_with_log_volume_eV": 0.69, "hydrostatic_bulk_modulus_GPa": 28.5}, "ground_state": {"method": "r²SCAN", "program": "dft", "energy_above_hull_meV_per_atom": 63, "band_gap_eV": 1.94, "magnetic_order": "none"}, "notes_on_the_results": {"notes": ["With 2% less and more volume (steps of 0.02 in ln V), and the shape and atoms relaxed, the pressure changes by +0.61 and −0.53 GPa, which is a bulk modulus of 28.5 GPa. Each 1% of volume changes a by 0.23% and c by 0.53%.", "The r²SCAN gap changes by −11 meV when squeezed and by +8 meV when stretched, so dE/d ln V is 0.47 eV and dE/dP is −16.5 meV per GPa.", "The least direct gap changes by −17 meV when squeezed and by +10 meV when stretched, so its dE/d ln V is 0.69 eV and its dE/dP is −24.3 meV per GPa. The two sides differ, so that slope is rough.", "A slope of under 1 eV in the volume is within the method's error, so even its sign is unsure.", "The remaining notes are on the crystal's structure and ground state.", "Learned potentials relaxed some other structures of this formula and put them higher, and DFT didn't calculate them, so one may still be lower."]}, "run_times": {"this_property": ["r²SCAN relaxation in a fixed cell, 7 runs (22 atoms, 160 k-points): from 19 s (3 steps) to 27 s (4 steps) on 16 vCPUs (AMD EPYC), summing to 2.6 min.", "r²SCAN single point with band energies, 3 runs (22 atoms, 32 k-points): from 26 s (bands at 16 k-points) to 28 s (bands at 15 k-points) on 4 vCPUs (AMD EPYC), summing to 80 s.", "Together these used 47 vCPU-minutes."]}}